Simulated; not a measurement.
{"formula": "ZnSnP14", "space_group": "Pnma", "property": "point defect", "of": {"defect": "Ge on P's site", "site": ["P", "8d", 0.0239, 0.5776, 0.8521]}, "method": {"name": "r²SCAN supercell at one k-point, searched from several starting structures in PBEsol, corrected for its size, and set against HSE06's band edges", "program": "VASP 6.6.1, with our DFT code for the band edges and the permittivity, and pydefect 0.10.1 for the correction", "known_error": "Twenty-four acceptors' levels were 0.26 eV from measured ones on average, and mostly too deep; formation energies were 0.5 eV off for Schottky and Frenkel pairs, nearly all in halides, and a like calculation of neutral oxygen vacancies was 0.8 eV off."}, "notes": ["Charges from +1 to −1 were calculated, in a supercell of 64 atoms whose images lie 9.8 Å apart. There, at one mean-value k-point, away from Γ, VASP relaxed ten defect structures with PBEsol, and then, with r²SCAN, the best at each charge that the defect held. A relaxation stops, often at its first step in the second functional, once it is predicted to gain under 4 meV more in the first or 8 meV in the second, and that gain is counted. One that runs out of steps may have up to 50 meV left. The size correction (after Kumagai and Oba) uses a static permittivity of 9 to 29 by axis. Of three sites it is on the one that is lowest at a charge of −1, by 0.06 and 0.17 eV in PBEsol. Its other charges were started only there, and on another site its levels may differ. Of the nine sites that P has, only three were calculated.", "Only the nearest neighbours are listed, so longer bonds may be left out.", "The remaining notes are on the crystal's structure and ground state.", "The gap in r²SCAN is typically 20 to 30% too narrow, by our tests."], "caution": "Some of these results are doubtful; see the notes after them.", "values": {"host_band_gap_eV": 1.89, "stable_charges": [0, -1], "further_charges_may_be_stable": true, "transition_levels": [{"charges": "0/-1", "above_valence_band_eV": 0.56, "below_conduction_band_eV": 1.33}], "formation_energy_with_fermi_level_at_valence_band_top_eV": {"0": 1.08, "-1": 1.64}, "formation_energy_with_fermi_level_in_mid_gap_eV": 0.69, "growth_for_these_energies": {"favours_the_defect": "most", "chemical_potentials_from_elements_at_0_K_eV": {"Ge": -0.03, "P": -0.02}, "in_equilibrium_with": ["solid GeP from the Materials Project", "solid SnP from our own calculations", "solid ZnGeP₂ from the Materials Project"]}, "unpaired_electrons": {"0": 1, "-1": 0}, "capture_of_a_carrier": {"charge_before": 0, "captures": "electron", "zero_phonon_line_eV": 1.33, "relaxation_energy_eV": 0.29, "mean_phonon_energy_meV": 21, "huang_rhys_factor": 13.9, "classical_barrier_to_nonradiative_capture_eV": 0.93, "emission_peak_if_radiative_eV": 1.04, "emission_width_at_300_K_eV": 0.3}}, "structure": {"cell": {"a": 12.928, "b": 9.809, "c": 10.717}, "sites": [["Zn", "4c", 0.1728, 0.25, -0.0061], ["Sn", "4c", 0.3252, 0.25, 0.5936], ["P", "4c", 0.0262, 0.25, 0.8453], ["P", "4c", 0.0951, 0.25, 0.3946], ["P", "4c", 0.3168, 0.25, 0.8468], ["P", "4c", 0.4516, 0.25, 0.2228], ["P", "8d", 0.0239, 0.5776, 0.8521], ["P", "8d", 0.0573, 0.0825, 0.7135], ["P", "8d", 0.0874, 0.5773, 0.4101], ["P", "8d", 0.1434, 0.0523, 0.1242], ["P", "8d", 0.1869, 0.0785, 0.3204]], "relaxed_in": "r²SCAN", "starting_structure": "a calculated one from the Materials Project"}, "ground_state": {"method": "r²SCAN", "program": "our DFT code", "energy_above_hull_meV_per_atom": 0, "magnetic_order": "none"}, "notes_on_the_results": {"notes": ["Aligned by the mean electrostatic potential, HSE06's valence-band top lies 0.26 eV below r²SCAN's, and its conduction-band bottom 0.18 eV above r²SCAN's, whose gap is 1.45 eV with the supercell's settings. These values leave out spin–orbit coupling, which hardly changes the ground state's gap. Unless it is said below, a deep level stays put while those edges move, so its depth changes by that edge's shift.", "At a charge of −1, it has 3 P at 2.37 Å, where P had 3 P at 2.20 Å, and lies 0.3 Å off the site. At a charge of 0, with one unpaired electron and 37% of the atoms' spin on one Ge, it has 3 P at 2.36 Å, where P had 3 P at 2.20 Å. At a charge of +1, it has 3 P at 2.34 Å, where P had 3 P at 2.20 Å.", "At a charge of 0 the defect can capture an electron from the conduction-band bottom, which frees 1.33 eV. The atoms then move, by 4.7 amu^½ Å in mass-weighted distance, and give 0.29 eV to phonons, so the emission peaks at 1.04 eV. Of that relaxation, 0.09 eV is the correction for the cell's size, mostly for the ions' polarisation beyond it. The motion and its forces are only those within the cell. By the forces that set off that motion, the phonons' mean energy is 21 meV, and so the Huang–Rhys factor is 14. That makes the band 0.18 eV wide at half its height in the cold, and 0.30 eV at 300 K. The two states' parabolas cross 0.93 eV up, which is the classical barrier to capture without light. Any error in HSE06's gap passes into these energies. Stiff modes rule the phonons' mean energy, so the Huang–Rhys factor is a lower bound. In our tests in GaN, this method's emission peaks were 0.15 to 0.9 eV too low.", "The energy at a charge of +1 turns on whether one of its orbitals shifts with a band edge from r²SCAN to HSE06, so neither that nor its levels are settled. Whether a charge more positive than 0 is stable isn't known, since that turns on an energy that this method can't give.", "These numbers aren't settled, and are only for information. With the Fermi level at the valence-band top, the formation energy came out at 0.84 eV at a charge of +1. Counted from the valence-band top, the runs put the level (+1/0) at 0.24 eV.", "With the Fermi level less than 0.25 eV below the conduction-band bottom its energy is below zero, so it would form until it had pushed the Fermi level back."]}, "run_times": {"this_property": ["Our DFT code, r²SCAN single point (64 atoms, 8 k-points): 13 s on 16 vCPUs (AMD EPYC).", "Our DFT code, HSE06 single point with band energies (64 atoms, 4 k-points, bands at 1 k-point): 4.7 min on 32 vCPUs (AMD EPYC).", "Our DFT code, r²SCAN single point with band energies (64 atoms, 3×3×3 k-mesh, bands at 4 k-points): 23 s on 16 vCPUs (AMD EPYC).", "Our DFT code, r²SCAN DFPT Γ-point phonons, permittivity and Born charges with their ground state (64 atoms, 24 k-points, further k-points of its own for the field's response): 15 min on 16 vCPUs (AMD EPYC).", "Our DFT code, r²SCAN DFPT Γ-point phonons with their ground state (64 atoms, 72 k-points): 50 min on 16 vCPUs (AMD EPYC).", "pydefect, finite-size charge corrections, 11 runs: 3 s each on 4 vCPUs (AMD EPYC), summing to 33 s.", "Its runs, timed or not, include those on the perfect crystal, and any on an element, but not those behind its hull of competing phases."]}}